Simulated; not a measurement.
{"formula": "Li4Al3Si3O12Cl", "space_group": "P-43n", "property": "infrared spectrum", "method": {"name": "r²SCAN, from the harmonic vibrations at Γ and the Born charges", "program": "dft", "known_error": "In our tests of r²SCAN on 200 measured infrared and Raman lines of 41 crystals, half of the frequencies were within 1.6% and nine in ten within 7%, soft ones worst, but no intensity was compared with a measurement."}, "notes": ["By symmetry, the optical modes are 4A1 + 10E, seen in Raman spectra alone; 18T2, seen in both Raman and infrared spectra; and 6A2 + 17T1, seen in neither.", "Only a few kinds of bond are examined in naming a mode's motion, so it may also stretch others.", "The lines are at their harmonic, transverse frequencies. Stability away from Γ wasn't calculated. Intensities are areas, averaged over directions and for a mole of the formula as it's written. A relative one has the largest as 100, and is null where symmetry forbids the line. Only the main shares of the kinetic energy are given.", "The remaining notes are on the crystal's structure and ground state.", "The gap in r²SCAN is typically 20 to 30% too narrow, by our tests."], "structure": {"cell": {"a": 8.425}, "sites": [["Li", "8e", 0.1743, 0.1743, 0.1743], ["Al", "6c", 0.25, 0.5, 0], ["Si", "6d", 0.25, 0, 0.5], ["O", "24i", 0.0927, 0.3683, 0.6433], ["Cl", "2a", 0, 0, 0]], "relaxed_in": "r²SCAN", "starting_structure": "a calculated one from the Materials Project"}, "values": {"infrared_active_lines": 18, "strongest_line_cm-1": 941, "its_intensity_km_per_mol": 4932, "total_intensity_km_per_mol": 13564, "highest_polar_longitudinal_frequency_cm-1": 1051, "lines": [{"frequency_cm-1": 104, "symmetry": "T1", "relative_intensity": null, "raman_active": false, "kinetic_energy": "Cl 94%"}, {"frequency_cm-1": 114, "symmetry": "T2", "relative_intensity": 1, "raman_active": true, "kinetic_energy": "Cl 85%"}, {"frequency_cm-1": 130, "symmetry": "T2", "relative_intensity": 0, "raman_active": true, "kinetic_energy": "O 56%, Al 20%, Si 18%"}, {"frequency_cm-1": 156, "symmetry": "T1", "relative_intensity": null, "raman_active": false, "kinetic_energy": "O 61%, Al 26%"}, {"frequency_cm-1": 166, "symmetry": "T1", "relative_intensity": null, "raman_active": false, "kinetic_energy": "O 76%, Si 16%"}, {"frequency_cm-1": 178, "symmetry": "T2", "relative_intensity": 0, "raman_active": true, "kinetic_energy": "O 84%"}, {"frequency_cm-1": 190, "symmetry": "E", "relative_intensity": null, "raman_active": true, "kinetic_energy": "O 64%, Al 20%"}, {"frequency_cm-1": 194, "symmetry": "A2", "relative_intensity": null, "raman_active": false, "kinetic_energy": "Si 35%, O 32%, Al 32%"}, {"frequency_cm-1": 207, "symmetry": "T1", "relative_intensity": null, "raman_active": false, "kinetic_energy": "O 38%, Li 37%, Al 16%"}, {"frequency_cm-1": 209, "symmetry": "T2", "relative_intensity": 0, "raman_active": true, "kinetic_energy": "O 42%, Al 25%, Si 25%"}, {"frequency_cm-1": 228, "symmetry": "T1", "relative_intensity": null, "raman_active": false, "kinetic_energy": "O 69%, Si 22%"}, {"frequency_cm-1": 261, "symmetry": "T2", "relative_intensity": 5, "raman_active": true, "kinetic_energy": "Li 86%"}, {"frequency_cm-1": 275, "symmetry": "T1", "relative_intensity": null, "raman_active": false, "kinetic_energy": "O 60%, Al 20%, Li 20%"}, {"frequency_cm-1": 278, "symmetry": "A1", "relative_intensity": null, "raman_active": true, "kinetic_energy": "O 63%, Li 37%"}, {"frequency_cm-1": 290, "symmetry": "E", "relative_intensity": null, "raman_active": true, "kinetic_energy": "O 82%"}, {"frequency_cm-1": 295, "symmetry": "T2", "relative_intensity": 8, "raman_active": true, "kinetic_energy": "O 75%, Li 16%"}, {"frequency_cm-1": 304, "symmetry": "T1", "relative_intensity": null, "raman_active": false, "kinetic_energy": "Li 54%, O 44%"}, {"frequency_cm-1": 305, "symmetry": "A2", "relative_intensity": null, "raman_active": false, "kinetic_energy": "O 47%, Li 42%"}, {"frequency_cm-1": 319, "symmetry": "T1", "relative_intensity": null, "raman_active": false, "kinetic_energy": "O 49%, Li 35%"}, {"frequency_cm-1": 326, "symmetry": "T2", "relative_intensity": 24, "raman_active": true, "kinetic_energy": "Li 49%, O 34%, Al 17%"}, {"frequency_cm-1": 335, "symmetry": "E", "relative_intensity": null, "raman_active": true, "kinetic_energy": "Li 89%"}, {"frequency_cm-1": 345, "symmetry": "T1", "relative_intensity": null, "raman_active": false, "kinetic_energy": "Li 51%, O 32%"}, {"frequency_cm-1": 351, "symmetry": "T2", "relative_intensity": 0, "raman_active": true, "kinetic_energy": "Li 62%, O 28%"}, {"frequency_cm-1": 360, "symmetry": "A1", "relative_intensity": null, "raman_active": true, "kinetic_energy": "Li 60%, O 40%"}, {"frequency_cm-1": 369, "symmetry": "E", "relative_intensity": null, "raman_active": true, "kinetic_energy": "Li 69%, O 27%"}, {"frequency_cm-1": 392, "symmetry": "T2", "relative_intensity": 4, "raman_active": true, "kinetic_energy": "O 40%, Li 36%, Al 20%"}, {"frequency_cm-1": 409, "symmetry": "A2", "relative_intensity": null, "raman_active": false, "kinetic_energy": "Li 57%, O 36%"}, {"frequency_cm-1": 417, "symmetry": "T1", "relative_intensity": null, "raman_active": false, "kinetic_energy": "Li 49%, O 38%"}, {"frequency_cm-1": 434, "symmetry": "E", "relative_intensity": null, "raman_active": true, "kinetic_energy": "O 52%, Li 24%, Al 17%"}, {"frequency_cm-1": 440, "symmetry": "T2", "relative_intensity": 17, "raman_active": true, "kinetic_energy": "O 47%, Al 22%, Li 17%"}, {"frequency_cm-1": 447, "symmetry": "T1", "relative_intensity": null, "raman_active": false, "kinetic_energy": "O 38%, Li 34%, Al 21%"}, {"frequency_cm-1": 450, "symmetry": "T2", "relative_intensity": 16, "raman_active": true, "kinetic_energy": "O 50%, Al 28%"}, {"frequency_cm-1": 479, "symmetry": "T2", "relative_intensity": 10, "raman_active": true, "kinetic_energy": "O 58%, Si 30%"}, {"frequency_cm-1": 527, "symmetry": "E", "relative_intensity": null, "raman_active": true, "kinetic_energy": "O 77%"}, {"frequency_cm-1": 546, "symmetry": "A1", "relative_intensity": null, "raman_active": true, "kinetic_energy": "O 97%"}, {"frequency_cm-1": 548, "symmetry": "A2", "relative_intensity": null, "raman_active": false, "kinetic_energy": "O 85%"}, {"frequency_cm-1": 565, "symmetry": "E", "relative_intensity": null, "raman_active": true, "kinetic_energy": "O 88%"}, {"frequency_cm-1": 609, "symmetry": "T1", "relative_intensity": null, "raman_active": false, "kinetic_energy": "O 65%, Al 26%"}, {"frequency_cm-1": 659, "symmetry": "E", "relative_intensity": null, "raman_active": true, "kinetic_energy": "O 53%, Al 32%"}, {"frequency_cm-1": 670, "symmetry": "T1", "relative_intensity": null, "raman_active": false, "kinetic_energy": "O 65%, Si 17%, Al 17%"}, {"frequency_cm-1": 701, "symmetry": "T2", "relative_intensity": 13, "raman_active": true, "kinetic_energy": "Al 43%, O 41%, Si 16%"}, {"frequency_cm-1": 743, "symmetry": "A2", "relative_intensity": null, "raman_active": false, "kinetic_energy": "Al 47%, O 40%"}, {"frequency_cm-1": 749, "symmetry": "T2", "relative_intensity": 7, "raman_active": true, "kinetic_energy": "O 42%, Al 37%, Si 21%"}, {"frequency_cm-1": 764, "symmetry": "T2", "relative_intensity": 23, "raman_active": true, "kinetic_energy": "O 47%, Al 37%, Si 16%"}, {"frequency_cm-1": 767, "symmetry": "T1", "relative_intensity": null, "raman_active": false, "kinetic_energy": "O 48%, Al 36%"}, {"frequency_cm-1": 926, "symmetry": "A1", "relative_intensity": null, "raman_active": true, "kinetic_energy": "O 100%", "motion": "stretches Si–O"}, {"frequency_cm-1": 939, "symmetry": "A2", "relative_intensity": null, "raman_active": false, "kinetic_energy": "O 61%, Si 39%", "motion": "stretches Si–O"}, {"frequency_cm-1": 941, "symmetry": "T2", "relative_intensity": 100, "raman_active": true, "kinetic_energy": "O 67%, Si 31%", "motion": "stretches Si–O"}, {"frequency_cm-1": 949, "symmetry": "T2", "relative_intensity": 38, "raman_active": true, "kinetic_energy": "O 64%, Si 34%", "motion": "stretches Si–O"}, {"frequency_cm-1": 954, "symmetry": "T1", "relative_intensity": null, "raman_active": false, "kinetic_energy": "O 73%, Si 21%", "motion": "stretches Si–O"}, {"frequency_cm-1": 963, "symmetry": "T2", "relative_intensity": 7, "raman_active": true, "kinetic_energy": "O 64%, Si 35%", "motion": "stretches Si–O"}, {"frequency_cm-1": 966, "symmetry": "E", "relative_intensity": null, "raman_active": true, "kinetic_energy": "O 86%", "motion": "stretches Si–O"}, {"frequency_cm-1": 981, "symmetry": "T1", "relative_intensity": null, "raman_active": false, "kinetic_energy": "O 78%", "motion": "stretches Si–O"}, {"frequency_cm-1": 1027, "symmetry": "E", "relative_intensity": null, "raman_active": true, "kinetic_energy": "O 65%, Si 32%", "motion": "stretches Si–O"}, {"frequency_cm-1": 1041, "symmetry": "T1", "relative_intensity": null, "raman_active": false, "kinetic_energy": "O 64%, Si 35%", "motion": "stretches Si–O"}]}, "ground_state": {"method": "r²SCAN", "program": "dft", "energy_above_hull_meV_per_atom": 5, "magnetic_order": "none"}, "notes_on_the_results": {"notes": ["The Born charges, as means over directions and each element's atoms, are 1.06 for Li, 2.59 for Al, 2.97 for Si, −1.66 for O and −1.04 for Cl. A line's dipole needn't follow from the mean Born charges, since their principal values run from −2.36 to −1.15 for O. A flat surface's strongest phonon polariton, at which the permittivity is −1, lies at 1017 cm⁻¹."]}, "run_times": {"this_property": ["r²SCAN DFPT Γ-point phonons, permittivity and Born charges with their ground state (46 atoms, 3×3×3 k-mesh, further k-points of its own for the field's response): 85 s on 16 vCPUs (AMD EPYC)."]}}